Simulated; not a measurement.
{"formula": "C16H14CdO7", "space_group": "P-1", "property": "orbital make-up of the electronic states", "method": {"name": "r²SCAN+rVV10, with Löwdin's projections of the states", "program": "our DFT code", "known_error": "In our tests on 61 crystals, our DFT code and VASP agreed within 0.05 eV on a centre and 1 point on a share nine times in ten, but another choice of orbitals often changes a share by 10 to 60% of itself, and typically moves a centre by 0.1 eV, or by 0.3 for an early metal's d and 0.7 for a metal's p."}, "notes": ["Our DFT code projects the states on free atoms' orbitals, made orthogonal by Löwdin's method, and our own script averages over energy, so counts and shares are approximate.", "A shell's centre is the mean energy of the middle 80% of its filled states, over all its element's atoms, and its marks are the means around their 10% and 90% points. Its count includes its share of the bonds, so a formally empty shell has one too.", "In our tests against measurement (in arXiv:1505.05245 and arXiv:2007.11150), r²SCAN put the d states of Zn and Cd 1.6 to 3.2 eV too high.", "Energies are from the valence-band top, and states are counted down to −12 eV, or −17 for Cd 4d. A shell may have gaps between its marks, so its centre is a mean and needn't be a level. Weight in a distant band can pull a mark far out, and the centre too.", "The shares of the highest filled and the lowest empty state are means over any states that are degenerate with them. Those within 0.3 eV can differ, since a flatter band nearby can outweigh that state.", "The rest of the states lies in shells that aren't named, such as most elements' outer s, or in no orbital, as between the atoms. Most metals' empty p shells aren't projected on, so their neighbours' counts and shares take in part of that weight.", "The remaining notes are on the crystal's structure and ground state.", "The gap in r²SCAN+rVV10 is typically 20 to 30% too narrow, by our tests."], "caution": "Some of these results are doubtful; see the notes after them.", "structure": {"cell": {"a": 5.899, "b": 7.785, "c": 15.044, "alpha": 80.28, "beta": 91.68, "gamma": 85.95}, "sites": [["Cd", "2i", 0.2184, 0.0839, 0.0415], ["H", "2i", -0.0205, 0.568, 0.8399], ["H", "2i", -0.0079, 0.6099, 0.6566], ["H", "2i", 0.0176, 0.938, 0.2396], ["H", "2i", 0.1517, 0.5347, 0.2433], ["H", "2i", 0.1698, 0.1207, 0.6176], ["H", "2i", 0.1523, 0.6625, 0.5106], ["H", "2i", 0.2848, 0.4476, 0.032], ["H", "2i", 0.3193, 0.1675, 0.5015], ["H", "2i", 0.2844, 0.7104, 0.3941], ["H", "2i", 0.3189, 0.8438, 0.7427], ["H", "2i", 0.4551, 0.6609, 0.8166], ["H", "2i", 0.408, 0.3633, -0.0431], ["H", "2i", 0.4561, 0.7716, 0.2469], ["H", "2i", 0.4952, 0.2333, 0.3593], ["C", "2i", -0.0367, 0.4431, 0.8168], ["C", "2i", 0.0245, 0.0422, 0.6209], ["C", "2i", 0.0558, 0.0187, 0.4562], ["C", "2i", 0.0794, 0.9912, 0.2971], ["C", "2i", 0.1527, 0.6807, 0.114], ["C", "2i", 0.1488, 0.5363, 0.6465], ["C", "2i", 0.2471, 0.1159, 0.4454], ["C", "2i", 0.2435, 0.5672, 0.5624], ["C", "2i", 0.2574, 0.4129, 0.7153], ["C", "2i", 0.2677, 0.0908, 0.2883], ["C", "2i", 0.2963, 0.863, 0.8807], ["C", "2i", 0.3513, 0.1537, 0.3632], ["C", "2i", 0.4269, 0.8038, 0.8039], ["C", "2i", 0.4435, 0.6396, 0.3844], ["C", "2i", 0.4495, 0.482, 0.5445], ["C", "2i", 0.4627, 0.3252, 0.6991], ["O", "2i", 0.1028, 0.8102, 0.8906], ["O", "2i", 0.0693, 0.8374, 0.0951], ["O", "2i", 0.1782, 0.3676, 0.7988], ["O", "2i", 0.2692, 0.3618, -0.0086], ["O", "2i", 0.3306, 0.6176, 0.0849], ["O", "2i", 0.3611, 0.1177, 0.2049], ["O", "2i", 0.3907, 0.9623, 0.9268]], "relaxed_in": "r²SCAN+rVV10", "starting_structure": "a measured one from the Crystallography Open Database"}, "values": {"filled_shells": {"Cd 4d": {"electrons_per_atom": 10.0, "centre_eV": -7.46, "lower_mark_eV": -8.6, "upper_mark_eV": -5.7}, "H 1s": {"electrons_per_atom": 0.6, "centre_eV": -6.49, "lower_mark_eV": -10.0, "upper_mark_eV": -3.4}, "C 2p": {"electrons_per_atom": 2.6, "centre_eV": -5.56, "lower_mark_eV": -9.9, "upper_mark_eV": -1.6}, "O 2p": {"electrons_per_atom": 4.7, "centre_eV": -4.77, "lower_mark_eV": -9.0, "upper_mark_eV": -1.9}}, "shares_within_0.3_eV_of_the_valence_band_top_percent": {"C 2p": 76, "O 2p": 21, "H 1s": 2, "the rest": 1}, "shares_within_0.3_eV_of_the_conduction_band_bottom_percent": {"C 2p": 88, "O 2p": 4, "H 1s": 1, "the rest": 7}, "shares_of_the_highest_filled_state_percent": {"C 2p": 77, "O 2p": 20, "H 1s": 2, "the rest": 1}, "shares_of_the_lowest_empty_state_percent": {"C 2p": 87, "O 2p": 5, "H 1s": 1, "the rest": 6}}, "ground_state": {"method": "r²SCAN+rVV10", "program": "our DFT code", "energy_above_hull_meV_per_atom": 185, "magnetic_order": "none"}, "notes_on_the_results": {"notes": ["What a shell has below the lowest energy that is counted, as in the 2s bands of N, O and F, is left out, so its count can be short. That limit may run through a band here, so the marks and centres of H 1s may depend on it.", "The remaining notes are on the crystal's structure and ground state.", "The crystal's relaxation moved far from the starting structure.", "Its volume ends 7% smaller than in the measured structure from which it began."]}, "run_times": {"this_property": ["Our DFT code, r²SCAN+rVV10 single point with density of states (76 atoms, 60 k-points, 320-point k-mesh for the density of states): 3.5 min on 16 vCPUs (AMD EPYC)."]}}